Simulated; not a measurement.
{"formula": "Ti6ZnSn", "space_group": "Pm-3", "property": "magnetic ground state among collinear orders", "method": {"name": "r²SCAN", "program": "dft", "known_error": "On metals with no moment on V to Ni or in an f shell in our tests, it told rightly whether a magnet has a net moment or is an antiferromagnet in 4 of 7, gave moments to 7 of 18 that have no magnetic order, and made weak magnets' moments several times too large. Its competing phases and elements may have used any of our builds. Put on one zero, their energies agreed within 0.13 meV per atom in nine of ten, but about one magnetic run in fifty ended in another state."}, "notes": ["The moments are spins alone, and a site's is that within a sphere whose radius is about 0.4 of its atom's shortest bond.", "The values with spin–orbit coupling rest on a further run, with no atom moved and the spins started along c. All the others leave it out."], "caution": "Some of these results are doubtful; see the notes after them.", "values": {"magnetic_order": "antiferromagnetic", "kind_of_order_is_decided_in_this_method": true, "net_moment_μB_per_formula_unit": 0.0, "site_moments_μB": {"Ti": [0.55, -0.55, 0.41, -0.41, 0.0]}, "with_spin_orbit": {"sizes_of_spin_moments_μB": {"Ti": {"from": 0.0, "to": 0.54}}}, "without_it_on_the_same_k_points": {"sizes_of_spin_moments_μB": {"Ti": {"from": 0.0, "to": 0.54}}}, "list_of_orders": [{"order": "the ground state's order (spins opposed in half of the Ti–Ti pairs at 2.51 Å, half at 2.63 Å and all at 3.15 Å)", "energy_meV_per_magnetic_atom": -8.2}, {"order": "spins opposed in none of the Ti–Ti pairs at 2.51 Å, all at 2.63 Å and half at 3.15 Å", "energy_meV_per_magnetic_atom": -5.5}, {"order": "spins opposed in all of the Ti–Ti pairs at 2.51 Å, all at 2.63 Å and half at 3.15 Å (0.2 μB on Ti)", "energy_meV_per_magnetic_atom": -5.1}, {"order": "spins opposed in all of the Ti–Ti pairs at 2.51 Å, all at 2.63 Å and half at 3.15 Å (0.2 μB on only 2/3 of the Ti)", "energy_meV_per_magnetic_atom": -5.1}, {"order": "no moments", "energy_meV_per_magnetic_atom": 0}]}, "structure": {"cell": {"a": 5.149}, "sites": [["Ti", "6f", 0.244, 0, 0.5], ["Zn", "1a", 0, 0, 0], ["Sn", "1b", 0.5, 0.5, 0.5]], "relaxed_in": "r²SCAN", "starting_structure": "a calculated one from the Open Quantum Materials Database"}, "ground_state": {"method": "r²SCAN", "program": "dft", "energy_above_hull_meV_per_atom": 35}, "notes_on_the_results": {"notes": ["By their coarse meshes of k-points, the list's energies can be several meV off.", "Spins are opposed in half of the Ti–Ti pairs at 2.51 Å and in half at 2.64 Å. DFT often gives a metal weak moments that the real one lacks, so this one's may not be real.", "This is the lowest state found from 13 collinear starts. The list's distances and energies, per magnetic atom, are from rougher runs with fewer k-points, on the structure relaxed from parallel spins. With the two compared states relaxed and with the full k-points, this state lies 9.7 meV per magnetic atom below the state without moments. The list leaves out further states, from −5.0 up. The atoms that count as magnetic here are 2/3 of the Ti.", "In its magnetic order, a distortion strains the crystal by up to 0.3%, which is averaged out in the structure that is given."]}}